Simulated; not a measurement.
{"formula": "La4Cu3O4S4", "space_group": "I-42m", "property": "orbital make-up of the electronic states", "method": {"name": "r²SCAN, with Löwdin's projections of the states", "program": "our DFT code", "known_error": "In our tests on 61 crystals, our DFT code and VASP agreed within 0.05 eV on a centre and 1 point on a share nine times in ten, but another choice of orbitals often changes a share by 10 to 60% of itself, and typically moves a centre by 0.1 eV, or by 0.3 for an early metal's d and 0.7 for a metal's p."}, "notes": ["Our DFT code projects the states on free atoms' orbitals, made orthogonal by Löwdin's method, and our own script averages over energy, so counts and shares are approximate.", "A shell's centre is the mean energy of the middle 80% of its filled states, over all its element's atoms, and its marks are the means around their 10% and 90% points. Its count includes its share of the bonds, so a formally empty shell has one too.", "What a shell has below the lowest energy that is counted, as in the 2s bands of N, O and F, is left out, so its count can be short.", "Energies are from the Fermi level, and states are counted down to −12 eV. A shell may have gaps between its marks, so its centre is a mean and needn't be a level. Weight in a distant band can pull a mark far out, and the centre too.", "Densities of states are of both spins, and are converged to about 5%, except beside narrow peaks and in dips. Those at the Fermi level are averaged over about 0.1 eV, so beside a steep edge they take in its tail.", "The rest of the states lies in shells that aren't named, such as most elements' outer s, or in no orbital, as between the atoms. Most metals' empty p shells aren't projected on, so their neighbours' counts and shares take in part of that weight.", "The d shell of La is wide enough to take in part of the neighbours' states, so its weight in the filled states and at the Fermi level can be too high.", "The f shell of La is empty in the free atom, so its count is mixed in from other states, and its weight in the filled states and at the Fermi level depends much on the projection.", "The remaining notes are on the crystal's structure and ground state.", "r²SCAN binds monovalent Cu in oxides too weakly against divalent Cu and the metal, by about 0.1 eV for each Cu atom in our test against measurement. So it makes Cu₂O unstable against CuO and Cu, though the real one is stable."], "structure": {"cell": {"a": 5.663, "c": 16.633}, "sites": [["La", "8i", 0.2491, 0.2491, 0.1745], ["Cu", "2a", 0, 0, 0], ["Cu", "4c", 0, 0.5, 0], ["O", "4d", 0, 0.5, 0.25], ["O", "4e", 0, 0, 0.2511], ["S", "8i", 0.2459, 0.2459, 0.9241]], "relaxed_in": "r²SCAN", "starting_structure": "a calculated one, made by putting other elements into a structure from the Materials Project or the Crystallography Open Database and relaxing it with the learned potential PET-OMat"}, "values": {"filled_shells": {"La 5d": {"electrons_per_atom": 1.3, "centre_eV": -3.4, "lower_mark_eV": -4.5, "upper_mark_eV": -1.6}, "La 4f": {"electrons_per_atom": 0.2, "centre_eV": -2.47, "lower_mark_eV": -3.7, "upper_mark_eV": -0.7}, "Cu 3d": {"electrons_per_atom": 9.7, "centre_eV": -2.1, "lower_mark_eV": -3.8, "upper_mark_eV": -0.6}, "O 2p": {"electrons_per_atom": 4.6, "centre_eV": -2.96, "lower_mark_eV": -3.9, "upper_mark_eV": -2.0}, "S 3p": {"electrons_per_atom": 4.8, "centre_eV": -3.02, "lower_mark_eV": -4.9, "upper_mark_eV": -0.4}}, "states_at_the_fermi_level_per_eV_per_atom": 0.43, "mean_states_per_eV_per_atom_in_ranges_from_the_fermi_level": {"−1.5 to 0 eV": 0.66, "−0.3 to 0 eV": 0.7, "0 to 0.3 eV": 0.22, "0 to 1.5 eV": 0.045}, "shares_at_the_fermi_level_percent": {"S 3p": 50, "Cu 3d": 39, "O 2p": 3, "La 5d": 3, "La 4f": 1, "the rest": 3}, "states_at_the_fermi_level_per_eV_per_atom_of_its_element": {"La 5d": 0.048, "La 4f": 0.022, "Cu 3d": 0.83, "O 2p": 0.051, "S 3p": 0.8}}, "ground_state": {"method": "r²SCAN", "program": "our DFT code", "energy_above_hull_meV_per_atom": 11, "magnetic_order": "none"}, "notes_on_the_results": {"notes": ["Within 1.5 eV of the Fermi level the density of states, per eV and atom and averaged over about 0.1 eV, is highest (0.86) at −1.00 eV. It stays above half of that from −1.38 to −0.03 eV. Within 1.5 eV of the Fermi level it is lowest (0.000) at +1.35 eV."]}, "run_times": {"this_property": ["Our DFT code, r²SCAN single point with density of states (15 atoms, 7×7×7 k-mesh, 12×12×12 k-mesh for the density of states): 63 s on 16 vCPUs (AMD EPYC)."]}}